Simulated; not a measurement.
{"material": "amorphous Al₅₃Hf₂₉Si₁₈ oxide", "nominal_atomic_percent": {"Al": 19.38, "Hf": 10.6, "O": 63.44, "Si": 6.58}, "how_its_cells_were_made": "The learned potential PET-MAD-S 1.6 cooled 6 melts of about 103 atoms (starting temperature 3900 to 4400 K) at 86 to 98 K/ps, with its pressure corrected to DFT's, to 45% of their starting temperature, and then to 300 K in a few ps. VASP, in r²SCAN+rVV10 without spin, then relaxed each glass's atoms and volume at 0 K. Springs kept the hot anions from pairing. So fast a quench leaves more disorder than a real glass has, and the composition may really crystallise or unmix.", "cell": "Number 6 of 6. One cell's values scatter about the glass's.", "atoms_in_the_cell": {"Al": 20, "Hf": 10, "O": 64, "Si": 7}, "structure": {"method": "A learned potential's quench, last relaxed in r²SCAN+rVV10 by our DFT code.", "cubic_cell_side_angstrom": 10.73, "positions_angstrom": {"Al": [[7.86, 0.1, 1.69], [2.69, 5.64, 5.4], [2.77, 1.51, 1.29], [8.87, 0.4, 7.8], [3.15, 2.64, 6.13], [10.56, 1.49, 10.18], [2.61, 10.0, 6.43], [10.28, 6.96, 9.62], [0.45, 7.45, 6.73], [9.18, 5.36, 7.92], [7.63, 10.65, 4.91], [7.75, 2.82, 0.23], [1.02, 4.56, 7.85], [0.72, 9.66, 8.95], [6.94, 6.96, 8.99], [5.84, 2.02, 4.9], [2.63, 0.78, 4.05], [3.22, 7.49, 7.34], [0.89, 1.51, 7.1], [3.29, 8.34, 10.37]], "Hf": [[10.12, 5.72, 4.59], [4.07, 5.31, 9.98], [8.51, 3.0, 6.44], [6.54, 7.15, 3.8], [6.03, 9.12, 7.02], [5.81, 2.22, 8.37], [5.64, 5.18, 6.55], [8.09, 3.14, 3.1], [4.2, 3.92, 3.25], [4.9, 9.92, 3.59]], "O": [[4.96, 4.73, 1.3], [6.01, 2.99, 6.37], [6.33, 7.02, 7.32], [3.7, 2.13, 7.87], [0.15, 7.38, 0.4], [4.55, 8.05, 2.9], [7.61, 4.67, 7.37], [1.8, 6.03, 7.09], [0.08, 7.83, 4.95], [2.49, 4.12, 9.36], [6.14, 5.96, 10.22], [7.74, 1.77, 7.93], [4.67, 9.34, 10.72], [9.99, 0.03, 9.2], [8.6, 6.58, 9.18], [6.3, 2.95, 10.05], [4.06, 9.21, 7.31], [1.06, 0.72, 3.33], [8.75, 4.22, 4.7], [1.13, 1.96, 8.99], [7.14, 10.33, 0.22], [9.21, 10.01, 4.57], [3.29, 9.97, 4.75], [9.91, 1.36, 6.72], [9.94, 2.54, 2.77], [6.95, 10.22, 3.11], [3.37, 5.83, 3.43], [2.13, 1.11, 5.8], [1.66, 3.2, 6.9], [3.63, 0.39, 2.45], [10.43, 6.04, 2.65], [3.77, 4.21, 5.48], [0.02, 5.41, 9.01], [9.6, 0.21, 1.62], [0.01, 8.15, 8.37], [1.4, 10.57, 7.63], [1.93, 8.37, 6.53], [3.58, 7.08, 9.06], [9.28, 2.59, 10.27], [4.07, 6.58, 6.12], [2.9, 2.97, 2.25], [6.59, 8.67, 9.06], [9.77, 6.37, 6.58], [5.7, 0.21, 8.74], [7.83, 10.1, 6.78], [7.79, 1.76, 4.75], [3.41, 1.83, 10.43], [4.88, 4.56, 8.34], [1.81, 7.75, 2.5], [5.98, 8.61, 5.05], [3.99, 2.02, 4.57], [10.1, 8.61, 2.56], [7.64, 4.34, 1.29], [5.83, 0.28, 5.29], [1.93, 9.32, 10.1], [10.05, 3.91, 7.27], [0.95, 1.43, 0.89], [6.12, 5.47, 4.57], [3.45, 6.88, 0.78], [8.46, 7.4, 4.21], [1.16, 5.08, 4.8], [6.77, 6.71, 1.89], [6.01, 3.07, 3.47], [7.5, 1.82, 1.67]], "Si": [[2.68, 2.48, 9.17], [0.27, 7.39, 1.98], [10.7, 1.19, 2.27], [9.64, 8.57, 4.1], [6.44, 5.42, 1.03], [3.28, 7.11, 2.41], [5.97, 9.89, 9.99]]}}, "density": {"method": "The volume that VASP's r²SCAN+rVV10 gave after the learned potential's quench.", "known_error": "It was 4% from the measured density (root mean square) in 45 oxide glasses and dense films.", "g_per_cm3": 4.77}, "thermal_conductivity": {"method": "Calculated by the harmonic theory of Allen and Feldman, in r²SCAN+rVV10 without spin, by our plane-wave PAW DFT code. That relaxed the cell's atoms again at its volume, to 0.003 eV/Å, and found its force constants by perturbation theory, at 500 eV and Γ. They were interpolated to 4×4×4 wavevectors, with the long-ranged forces of the Born charges. A mode's diffusivity sums its couplings to the others by the heat flux, and we gave that sum's delta function a Gaussian's standard deviation of 1.4 meV, which is four spacings of the lower half of the modes. The modes have Bose–Einstein statistics, and the structure is frozen at every temperature. Anharmonicity, the long free paths of sound waves, any electrons' heat and a film's interfaces are left out.", "known_error": "It usually reads low, and it failed its check on films. For about 55 bulk oxide glasses at room temperature, it gave a median 0.8 of the measured value, and 0.65 to 1.1 for eight in ten. About a quarter of those were measured as diffusivities, which we multiplied by our own heat capacities. For 19 oxide and nitride films the median was 0.8 too, but that range was 0.5 to 1.6, and it predicted the changes between one laboratory's films no better than assuming none. In–Zn and In–Ga–Zn oxides read 0.45 to 0.75, and no oxide of Hf or Zr could be checked. Other temperatures are nearly unchecked, and the cold values can be much lower still, as Si₃N₄'s was at 100 K.", "at_300_k_w_per_m_k": 0.828, "along_x_y_and_z_at_300_k_w_per_m_k": [0.829, 0.791, 0.865], "by_temperature_w_per_m_k": {"100 K": 0.354, "150 K": 0.523, "200 K": 0.655, "250 K": 0.754, "300 K": 0.828, "400 K": 0.926, "500 K": 0.983, "600 K": 1.02}}, "dielectric_response": {"method": "Perturbation theory in r²SCAN+rVV10 by our DFT code, on a shifted 2×2×2 mesh, with the ions' part from the harmonic modes at Γ. One soft mode can dominate that part in a cell.", "known_error": "These weren't themselves checked against measurements. In 356 oxide cells both constants were a median 2% above those of a method in VASP, whose static constant erred by about 25% against measured oxides. That one was 1.6 to 1.8 times too high for five of nine films with much La or Zr, and only 0.4 to 0.6 of the four highest measured constants, those of Nb₂O₅, SrTa₂O₆, LaLuO₃ and a bismuth borate.", "electronic_dielectric_constant": 3.03, "static_dielectric_constant": 9.24, "mean_born_charges_e": {"Al": 2.83, "Hf": 4.5, "O": -1.95, "Si": 3.36}}, "run_times": ["r²SCAN+rVV10 relaxation, perturbation theory with a field and Allen–Feldman sums in our DFT code (101 atoms): 499 s on 16 vCPUs (AMD EPYC)."]}